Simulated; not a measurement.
{"material": "amorphous SiO₂/largely crystalline HfO₂ with an oxide layer of 75% Ti and 25% Tb", "family": "dipole layers between amorphous silica and largely crystalline hafnia", "design": {"dopant": "Tb", "codopant": "Ti", "share": 75}, "added_cations_1e14_per_cm2": {"Tb": 1.81, "Ti": 5.44}, "method": "Learned potentials made this structure. NEP89 quenched the two films, and PET-MAD relaxed them, and then, with every mass set to 25 u, melted the middle of the stack at 5000 K, held it at 3200 K for 4.5 ps, cooled it to 1400 K in 9 ps and then to 100 K, and relaxed it. r²SCAN in our DFT code at 500 eV (PAW, Γ point, dipole correction) then relaxed it for up to 12 steps, towards 0.12 eV/Å. Atoms tagged 0 stayed where the potentials put them, and those tagged 2 moved as one body. The undoped stacks' and crystalline oxides' values were calculated beforehand in our DFT code, with the same PAW files. A threshold shift is the vacuum step of a blank, which is the same stack with a layer of HfO₂, less this stack's. The learned potential is poor for open 4f shells, so it melted Y in place of Tb, and only the DFT relaxation tells the two apart. There Tb is trivalent, with its 4f electrons held in the core, so their levels are left out of the gap.", "check_against_measurements": "This method missed its check: for six elements, differences between mean shifts were 0.32 V off, where 0.25 was allowed and predicting no change gives 0.44. That supports a large change's direction, and not its size. The other quantities are unchecked. No measured shift was compared for Tb. Measured with Ti alone, in other stacks: about +0.25 V for 1 nm of its oxide (Maeng et al., Applied Physics Letters 96, 082905, 2010).", "limits": "There is no silicon channel, gate metal or fixed charge, and the layer was put at the interface by hand. The potentials have no explicit long-range electrostatics. PET-MAD's energies favour large dipoles more than r²SCAN's do, so it probably exaggerates differences between layers. The slab's free faces can set its gap. The melt's height is fixed by an assumed volume for each oxide, which the added thickness mostly repeats.", "note": "This is one small glass. Its step scatters from glass to glass by 0.6 to 1.2 V, depending on the layer, so only the mean of many is a prediction. A state's shares are as our DFT code divides it among the atoms, and another division would give other shares.", "caution": "Some of these results are doubtful; see the notes after them.", "zero_of_the_shifts": "The blank only adds HfO₂ to HfO₂, which should shift nothing, yet its vacuum step lies 0.26 ± 0.05 V from that of the stack with no layer, for an unknown cause. So the zero of these shifts is unsure by about that much, and those from the blank were mostly more negative than the measured ones. This layer's mean shift is negative from the blank and positive from the stack with no layer, so the calculation doesn't show which way it moves a threshold.", "threshold_shift_of_all_cells_V": {"mean": -0.127, "standard_error": 0.06, "cells": 128, "mean_from_the_stack_with_no_layer": 0.138}, "r2SCAN": {"vacuum_step_hafnia_less_silica_eV": -2.297, "slab_gap_eV": 3.625, "highest_filled_state_shares": {"Si": 0.02, "O": 0.95, "Hf": 0.0, "Ti": 0.02, "Tb": 0.01}, "lowest_empty_state_shares": {"Si": 0.01, "O": 0.19, "Hf": 0.02, "Ti": 0.77, "Tb": 0.01}, "threshold_shift_V": 1.676, "largest_force_left_eV_per_angstrom": 0.067, "dopants": {"Tb": {"effective_coordination_number": 5.65, "oxygen_bond_angstrom": 2.296, "share_of_its_oxygens_on_Si": 0.83, "share_of_its_oxygens_on_Hf": 0.42}, "Ti": {"effective_coordination_number": 4.39, "oxygen_bond_angstrom": 1.863, "share_of_its_oxygens_on_Si": 0.65, "share_of_its_oxygens_on_Hf": 0.17}}, "Si_O_Si_bridges": 37, "oxygens_on_one_Si": 22, "O_O_bonds": 0}, "structure_from_the_learned_potentials": {"cell_angstrom": [10.5, 10.5, 29.0], "elements": "Si O O Si Si O O O O Si O O O Si O Si O Si O O O O Si O Si Si Si Si O O Si O O O Si Si Si Si O O O O Si O O O Si O O O O O O O O Si O O O O O O O O O Si O Si O Si O Si O O O Hf O O Hf O Hf Hf Hf O O Hf Hf O Hf O O O Hf O Hf O O O O O Hf Hf O O Hf O Hf O O O O O O Hf Hf O O Hf O O O O O Hf O Hf O O O Hf O Hf O O O Hf Hf O O Hf O O O O Ti O O Ti O O O Tb Tb O O O O O Ti Ti O O Ti Ti O O O", "tags": "01111010111010101101110001110011001101001000010100111111110111100010000121221121212121122221121111212221221111211112212212112222221221121211212111111111111111111111111", "positions_angstrom": [[6.169, 8.598, 8.449], [1.103, 0.062, 11.29], [9.888, 3.191, 9.567], [10.163, 10.038, 10.727], [7.11, 2.536, 13.254], [3.147, 6.063, 6.689], [2.647, 6.744, 11.563], [7.966, 6.501, 5.946], [5.53, 8.157, 9.9], [9.298, 6.338, 11.63], [7.825, 1.449, 12.274], [3.481, 0.656, 8.109], [6.848, 4.016, 12.599], [1.668, 5.991, 7.38], [6.67, 8.914, 12.277], [1.436, 3.488, 6.08], [1.946, 8.774, 13.566], [3.969, 2.017, 16.711], [7.749, 8.847, 8.64], [2.13, 9.434, 16.233], [4.984, 1.343, 10.107], [0.232, 6.902, 11.109], [9.06, 3.06, 6.426], [9.16, 4.525, 7.07], [2.323, 1.757, 8.297], [0.025, 3.76, 10.936], [5.468, 4.742, 12.099], [1.557, 6.25, 10.455], [2.502, 4.258, 5.067], [5.231, 5.897, 5.289], [8.882, 7.922, 9.313], [9.359, 4.738, 11.459], [0.892, 1.212, 8.818], [1.892, 6.64, 8.859], [5.592, 7.966, 11.532], [1.436, 2.928, 15.775], [6.396, 6.218, 6.433], [6.251, 7.102, 16.466], [6.425, 4.864, 7.37], [9.197, 1.808, 7.459], [8.987, 6.539, 13.18], [5.918, 7.503, 7.289], [6.14, 3.351, 6.794], [2.119, 2.193, 6.744], [5.834, 2.175, 7.863], [2.977, 2.847, 9.31], [3.899, 4.96, 5.717], [4.228, 8.573, 12.27], [10.445, 3.09, 5.486], [4.702, 3.563, 6.044], [5.347, 5.723, 16.383], [3.176, 2.212, 11.868], [1.352, 4.65, 10.587], [0.394, 2.593, 11.986], [5.676, 6.343, 11.861], [4.026, 2.61, 10.537], [4.907, 3.957, 10.771], [9.234, 0.677, 9.986], [7.493, 2.953, 5.911], [4.361, 4.387, 13.24], [8.29, 7.151, 10.638], [10.173, 8.862, 9.598], [3.184, 0.715, 13.942], [9.209, 6.753, 8.277], [0.376, 6.528, 6.459], [5.028, 0.92, 8.528], [9.369, 9.517, 12.034], [9.854, 1.72, 8.942], [5.696, 10.062, 8.028], [9.309, 6.097, 6.829], [1.32, 4.409, 7.44], [2.942, 7.719, 12.838], [7.296, 10.148, 22.115], [0.433, 0.516, 13.97], [2.042, 2.412, 23.881], [5.546, 3.783, 22.405], [7.887, 2.598, 14.671], [10.026, 10.328, 16.39], [3.798, 6.367, 23.508], [1.972, 8.703, 20.226], [2.046, 3.782, 22.408], [5.287, 9.816, 18.328], [9.045, 9.034, 22.408], [7.319, 9.25, 18.395], [5.548, 5.222, 23.932], [7.377, 2.359, 19.684], [0.218, 7.36, 19.818], [7.294, 7.622, 21.924], [0.298, 6.369, 23.508], [0.293, 7.621, 21.924], [9.046, 7.663, 23.881], [5.479, 8.797, 20.216], [1.958, 9.68, 18.3], [5.548, 10.472, 23.931], [1.862, 4.734, 18.576], [5.842, 1.044, 19.444], [8.87, 6.294, 19.66], [8.897, 1.031, 19.898], [2.043, 7.662, 23.883], [7.289, 7.296, 15.271], [2.045, 9.033, 22.409], [7.298, 6.368, 23.507], [3.79, 7.621, 21.925], [3.675, 5.616, 18.436], [0.296, 1.119, 23.506], [0.296, 10.146, 22.118], [0.11, 2.232, 19.86], [4.278, 2.998, 18.028], [3.418, 0.417, 19.08], [10.388, 2.554, 15.816], [0.292, 2.37, 21.922], [5.569, 3.539, 20.231], [0.123, 3.526, 18.349], [9.146, 4.935, 18.134], [7.301, 7.672, 19.772], [9.046, 10.472, 23.931], [3.789, 2.37, 21.922], [5.605, 4.967, 18.443], [0.298, 4.898, 22.118], [2.046, 10.471, 23.932], [2.128, 3.189, 20.073], [5.543, 2.413, 23.877], [1.95, 6.123, 20.176], [3.701, 7.204, 19.88], [2.049, 5.22, 23.933], [3.796, 1.119, 23.506], [9.043, 2.413, 23.877], [3.796, 4.897, 22.118], [5.544, 7.663, 23.879], [9.046, 3.784, 22.406], [5.612, 6.266, 19.97], [7.297, 1.12, 23.504], [3.795, 10.146, 22.118], [9.061, 8.778, 20.277], [4.669, 0.543, 16.705], [5.545, 9.034, 22.407], [4.055, 2.093, 19.859], [7.291, 2.373, 21.921], [9.094, 5.407, 16.233], [9.203, 10.175, 18.341], [9.047, 5.222, 23.931], [0.42, 6.04, 18.226], [7.297, 4.899, 22.116], [5.427, 8.5, 16.532], [3.937, 2.327, 13.672], [5.633, 1.827, 13.401], [3.568, 7.047, 14.209], [8.906, 1.38, 15.681], [2.34, 1.818, 16.644], [0.644, 0.636, 18.836], [4.446, 2.955, 15.5], [3.612, 5.092, 15.131], [3.923, 9.384, 14.956], [7.336, 3.858, 18.273], [0.181, 8.652, 18.281], [9.023, 3.559, 20.304], [6.97, 6.635, 17.901], [8.225, 1.305, 17.402], [8.975, 6.704, 14.972], [0.642, 9.497, 15.072], [1.937, 4.359, 16.506], [3.677, 8.466, 18.327], [7.893, 10.204, 12.824], [1.432, 1.242, 12.653], [8.126, 10.454, 14.564], [10.256, 7.93, 15.21], [2.092, 3.118, 14.292]]}, "structure_after_r2SCAN": {"cell_angstrom": [10.5, 10.5, 29.0], "elements": "Si O O Si Si O O O O Si O O O Si O Si O Si O O O O Si O Si Si Si Si O O Si O O O Si Si Si Si O O O O Si O O O Si O O O O O O O O Si O O O O O O O O O Si O Si O Si O Si O O O Hf O O Hf O Hf Hf Hf O O Hf Hf O Hf O O O Hf O Hf O O O O O Hf Hf O O Hf O Hf O O O O O O Hf Hf O O Hf O O O O O Hf O Hf O O O Hf O Hf O O O Hf Hf O O Hf O O O O Ti O O Ti O O O Tb Tb O O O O O Ti Ti O O Ti Ti O O O", "tags": "01111010111010101101110001110011001101001000010100111111110111100010000121221121212121122221121111212221221111211112212212112222221221121211212111111111111111111111111", "positions_angstrom": [[6.169, 8.598, 8.449], [1.105, 0.05, 11.233], [9.879, 3.205, 9.525], [10.147, 10.041, 10.716], [7.047, 2.666, 13.131], [3.147, 6.063, 6.689], [2.616, 6.809, 11.509], [7.966, 6.501, 5.946], [5.477, 8.188, 9.87], [9.247, 6.317, 11.588], [7.786, 1.59, 12.162], [3.481, 0.656, 8.109], [6.785, 4.149, 12.493], [1.668, 5.991, 7.38], [6.604, 9.042, 12.188], [1.436, 3.488, 6.08], [1.827, 8.879, 13.441], [3.812, 2.147, 16.57], [7.749, 8.847, 8.64], [1.969, 9.575, 16.09], [4.966, 1.406, 10.096], [0.194, 6.886, 11.118], [9.06, 3.06, 6.426], [9.16, 4.525, 7.07], [2.323, 1.757, 8.297], [0.003, 3.773, 10.894], [5.398, 4.859, 12.012], [1.522, 6.263, 10.433], [2.502, 4.258, 5.067], [5.231, 5.897, 5.289], [8.873, 7.919, 9.304], [9.319, 4.722, 11.428], [0.892, 1.212, 8.818], [1.892, 6.64, 8.859], [5.52, 8.071, 11.494], [1.295, 3.056, 15.618], [6.396, 6.218, 6.433], [6.08, 7.22, 16.317], [6.425, 4.864, 7.37], [9.197, 1.808, 7.459], [8.886, 6.527, 13.123], [5.918, 7.503, 7.289], [6.14, 3.351, 6.794], [2.119, 2.193, 6.744], [5.834, 2.175, 7.863], [2.976, 2.906, 9.232], [3.899, 4.96, 5.717], [4.147, 8.7, 12.201], [10.445, 3.09, 5.486], [4.702, 3.563, 6.044], [5.171, 5.848, 16.239], [3.127, 2.328, 11.773], [1.334, 4.665, 10.58], [0.363, 2.593, 11.923], [5.602, 6.462, 11.846], [4.014, 2.698, 10.46], [4.86, 4.07, 10.678], [9.222, 0.677, 9.978], [7.493, 2.953, 5.911], [4.28, 4.492, 13.139], [8.25, 7.145, 10.609], [10.164, 8.85, 9.61], [3.075, 0.858, 13.825], [9.209, 6.753, 8.277], [0.376, 6.528, 6.459], [5.028, 0.92, 8.528], [9.338, 9.574, 12.036], [9.854, 1.72, 8.942], [5.696, 10.062, 8.028], [9.309, 6.097, 6.829], [1.32, 4.409, 7.44], [2.855, 7.835, 12.744], [7.073, 10.268, 21.946], [0.35, 0.623, 13.874], [1.819, 2.532, 23.712], [5.324, 3.904, 22.237], [7.786, 2.746, 14.563], [9.861, 10.448, 16.267], [3.575, 6.487, 23.34], [1.761, 8.835, 20.066], [1.823, 3.902, 22.239], [5.09, 9.943, 18.181], [8.822, 9.154, 22.239], [7.118, 9.386, 18.256], [5.326, 5.342, 23.763], [7.164, 2.476, 19.512], [0.002, 7.485, 19.653], [7.072, 7.742, 21.755], [0.075, 6.489, 23.34], [0.07, 7.741, 21.755], [8.823, 7.784, 23.713], [5.256, 8.923, 20.058], [1.748, 9.816, 18.139], [5.325, 10.592, 23.762], [1.638, 4.864, 18.427], [5.627, 1.173, 19.292], [8.653, 6.428, 19.536], [8.686, 1.162, 19.761], [1.82, 7.782, 23.715], [7.131, 7.427, 15.133], [1.822, 9.153, 22.241], [7.075, 6.489, 23.339], [3.568, 7.741, 21.756], [3.456, 5.753, 18.268], [0.073, 1.24, 23.337], [0.073, 10.267, 21.949], [-0.105, 2.359, 19.695], [4.08, 3.127, 17.89], [3.208, 0.552, 18.915], [10.257, 2.662, 15.654], [0.069, 2.49, 21.753], [5.35, 3.666, 20.08], [-0.095, 3.65, 18.196], [8.916, 5.053, 18.013], [7.091, 7.797, 19.608], [8.823, 10.592, 23.763], [3.566, 2.49, 21.754], [5.386, 5.095, 18.283], [0.075, 5.018, 21.95], [1.824, 10.591, 23.763], [1.912, 3.32, 19.921], [5.32, 2.534, 23.708], [1.735, 6.253, 20.018], [3.486, 7.334, 19.706], [1.826, 5.341, 23.764], [3.574, 1.24, 23.338], [8.82, 2.534, 23.709], [3.573, 5.017, 21.949], [5.321, 7.783, 23.711], [8.823, 3.904, 22.237], [5.397, 6.399, 19.804], [7.074, 1.24, 23.336], [3.572, 10.266, 21.949], [8.855, 8.91, 20.115], [4.51, 0.674, 16.57], [5.322, 9.154, 22.238], [3.843, 2.217, 19.701], [7.069, 2.493, 21.752], [8.892, 5.476, 16.109], [9.006, 10.301, 18.202], [8.824, 5.342, 23.763], [0.187, 6.158, 18.081], [7.074, 5.019, 21.947], [5.263, 8.62, 16.408], [3.874, 2.474, 13.553], [5.566, 1.962, 13.282], [3.468, 7.198, 14.134], [8.765, 1.513, 15.566], [2.188, 1.947, 16.491], [0.435, 0.754, 18.708], [4.342, 3.079, 15.382], [3.421, 5.219, 14.999], [3.785, 9.513, 14.829], [7.106, 3.982, 18.121], [-0.015, 8.769, 18.119], [8.797, 3.692, 20.135], [6.792, 6.759, 17.755], [8.055, 1.444, 17.281], [8.821, 6.798, 14.884], [0.481, 9.608, 14.943], [1.737, 4.486, 16.375], [3.467, 8.596, 18.162], [7.831, 10.335, 12.71], [1.423, 1.26, 12.558], [7.991, 10.591, 14.455], [10.11, 8.02, 15.106], [2.01, 3.287, 14.172]]}, "notes_on_the_results": {"known_limit": "Where our DFT code holds a lanthanide's 4f shell in the core, it uses pslibrary's PAW files with an added f projector. That projector was set by agreement with VASP, so a repeat in VASP isn't wholly independent. "}, "run_times": ["melt and quench of 2 cells with the learned potential PET-MAD, 64 runs (167 atoms): 2,082 to 5,155 s each on 4 vCPUs (AMD EPYC, Intel Xeon).", "r²SCAN relaxation in our DFT code, 128 runs (167 atoms): 120 to 1,335 s each on 16 vCPUs (AMD EPYC, Intel Xeon).", "HSE06 single point in our DFT code, 4 runs (167 atoms): 457 to 1,070 s each on 16 vCPUs (AMD EPYC, Intel Xeon)."]}